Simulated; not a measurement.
{"material": "amorphous Ge₄₆Te₅₄", "family": "selector and phase-change alloys", "design": {"base": "Ge", "second": "Te", "second_percent": 54, "third": null, "third_percent": 0, "fourth": null, "fourth_percent": 0}, "nominal_atomic_percent": {"Ge": 46.0, "Te": 54.0}, "method": "One cell of this glass, which learned potentials quenched from the melt and DFT then relaxed. One cell's values scatter about the glass's. The melts were cooled under a load, which was chosen to bring six trial glasses near their measured densities. So fast a quench leaves more disorder than a real glass has, and the composition may really crystallise or unmix. VASP then calculated the cells in r²SCAN+rVV10 at one k-point, without spin. A cell counts as relaxed if no force is over 0.15 eV/Å. A learned potential proposes how the ions follow a strain or a field, and directions in which it slides are pinned. That can leave one cell's modulus a fifth too high. The moduli are Voigt's averages, an upper bound. Neighbours are counted within 0.4 Å of the sum of their covalent radii but not across four-membered rings, and their means are over the atoms. The mean bond length averages each kind of bond's median. The formation energy is from the elements' crystals and molecules, whose runs had their own cutoff and k-meshes, with no correction. The electrons' responses are plain r²SCAN's. The spectrum is of independent electrons on a finer mesh, with the empty bands raised by HSE06's shift. Tauc's line is fitted where α is 100,000 to 400,000 per cm. The index is at 1550 nm, from that spectrum alone. The index leaves out the defects' absorption, below the Tauc gap or under 0.25 eV in r²SCAN. A nearly gapless cell's index can be a fifth from the others'.", "check_against_measurements": {"summary": "Against measurements on chalcogenide films and glasses, this method's mean error, and its root-mean-square error in a change, were: density 3% low and 4% (32 cases, and 1 with no value); Young's modulus 14% low and 20% (32 cases); index 7% high and 11% (18 cases); dielectric constant κ 4% high and 24% (8 cases, and 2 with no value); Tauc gap 22% low and 29% (27 cases). Over amorphous materials of all sorts, they were 1% high and 2% for 50 bond lengths, and 1% high and 13% for 53 coordination numbers. Between like materials the Tauc gap did no better than predicting no change. There were too few cases to judge dielectric constant κ. No formation energy or thermal conductivity was compared.", "properties": {"density": {"bar": "met", "least_change_taken_as_resolved": "10%"}, "Young's modulus": {"bar": "missed, with an error in a change of 20%, against a bar of 13% and 44% for predicting no change", "least_change_taken_as_resolved": "22%"}, "refractive index": {"bar": "missed, with an error in a change of 11%, against a bar of 3.5% and 22% for predicting no change", "least_change_taken_as_resolved": "13%"}, "mean bond length": {"bar": "missed, with an error in a change of 2.7% among films, against a bar of 2% and 22% for predicting no change", "least_change_taken_as_resolved": "4%"}, "mean coordination number": {"bar": "missed, with an error in a change of 13% (15% among films), against a bar of 10% and 69% for predicting no change", "least_change_taken_as_resolved": "17%"}}, "failed": {"Tauc gap, between like materials": "an error in a change of 29%, against a bar of 9% and 24% for predicting no change"}}, "atoms_in_the_cell": {"Ge": 46, "Te": 54}, "density_g_per_cm3": 5.596, "youngs_modulus_gpa": 29.414, "mean_coordination": 2.94, "mean_bond_length_angstrom": 2.749, "formation_energy_ev_per_atom": 0.047, "refractive_index": 4.475, "bulk_modulus_gpa": 23.058, "shear_modulus_gpa": 11.424, "hse06_gap_between_levels_at_gamma_ev": 0.358, "failures": ["It gave no response to a field. Its gap in r²SCAN is under 0.25 eV, which is too narrow for a finite field."], "structure_from_the_learned_potential": {"cubic_cell_side_angstrom": 14.381, "positions_angstrom": {"Ge": [[5.341, 1.036, 4.717], [2.608, 4.699, 4.216], [5.861, 6.708, 3.499], [1.918, 13.518, 5.96], [2.862, 10.108, 6.629], [8.173, 1.344, 6.821], [9.939, 6.723, 1.631], [14.007, 9.513, 5.18], [11.13, 12.887, 12.452], [1.091, 1.633, 5.487], [1.812, 2.958, 12.037], [6.065, 11.543, 3.56], [0.366, 5.849, 0.328], [5.749, 8.374, 11.354], [2.19, 10.413, 2.46], [12.489, 2.586, 14.02], [7.375, 10.761, 12.23], [12.898, 13.494, 4.996], [9.743, 9.196, 7.07], [13.677, 6.128, 11.124], [10.184, 5.523, 7.308], [8.649, 12.742, 9.235], [10.627, 2.015, 7.635], [4.333, 1.663, 7.203], [8.369, 8.554, 9.07], [3.654, 12.27, 13.046], [8.44, 9.02, 4.931], [6.147, 8.13, 1.387], [0.685, 0.764, 9.205], [11.23, 8.445, 12.116], [9.401, 12.551, 5.195], [0.147, 14.245, 12.943], [9.831, 4.146, 1.386], [7.407, 2.007, 13.79], [1.901, 12.795, 9.883], [13.252, 9.281, 1.392], [13.394, 4.46, 9.226], [4.758, 7.549, 7.801], [2.184, 0.006, 1.819], [8.113, 2.317, 2.094], [7.843, 0.018, 12.394], [3.908, 3.384, 0.85], [7.171, 4.814, 9.827], [1.74, 5.195, 7.524], [0.219, 10.332, 12.32], [6.932, 5.418, 13.503]], "Te": [[6.382, 4.337, 1.715], [5.02, 10.49, 1.258], [12.209, 3.52, 2.138], [0.517, 11.448, 6.992], [3.066, 5.945, 2.007], [4.836, 0.415, 0.339], [2.451, 2.785, 8.791], [4.205, 5.064, 6.216], [9.084, 10.877, 3.188], [8.218, 6.997, 11.378], [1.0, 2.354, 0.193], [6.3, 12.899, 10.852], [4.794, 7.09, 13.772], [3.327, 2.292, 3.348], [9.655, 3.458, 13.214], [1.306, 12.335, 0.113], [2.857, 10.348, 11.221], [10.806, 3.732, 5.586], [5.838, 9.124, 5.099], [7.665, 6.191, 7.374], [10.947, 11.536, 7.066], [10.56, 0.228, 4.212], [14.202, 0.773, 3.302], [6.48, 1.942, 8.78], [8.567, 12.492, 14.023], [1.661, 5.789, 12.232], [9.612, 10.588, 10.674], [5.704, 3.385, 12.288], [13.76, 11.228, 3.106], [2.121, 8.528, 4.486], [2.983, 0.19, 11.624], [8.666, 6.58, 3.974], [11.736, 7.555, 6.887], [13.69, 2.341, 10.956], [9.916, 0.366, 10.737], [8.585, 8.683, 0.48], [13.339, 1.037, 7.143], [12.223, 7.41, 2.827], [6.13, 9.873, 8.835], [3.844, 13.401, 7.774], [6.519, 14.245, 2.442], [13.41, 8.672, 10.402], [3.291, 12.578, 3.861], [7.115, 13.255, 6.242], [13.499, 12.557, 10.828], [1.062, 8.526, 0.222], [2.183, 8.167, 8.349], [11.79, 10.369, 13.96], [12.218, 6.088, 13.299], [10.676, 4.237, 9.545], [7.285, 2.908, 4.837], [0.257, 4.588, 5.26], [4.711, 5.979, 10.013], [12.157, 14.31, 0.155]]}}, "structure_relaxed_by_dft": {"cubic_cell_side_angstrom": 14.48, "positions_angstrom": {"Ge": [[5.439, 0.834, 4.693], [2.68, 4.801, 4.418], [5.79, 6.653, 3.546], [1.895, 13.646, 6.129], [2.695, 10.18, 6.446], [8.491, 1.215, 6.733], [9.951, 6.643, 1.729], [13.646, 9.9, 5.373], [11.192, 12.977, 12.479], [1.065, 1.769, 5.542], [1.863, 2.99, 12.013], [6.05, 11.509, 3.543], [0.186, 5.996, 0.311], [5.668, 8.294, 11.401], [1.874, 10.46, 2.584], [12.637, 2.605, 14.043], [7.565, 10.832, 12.439], [12.923, 13.631, 4.976], [9.797, 9.3, 7.114], [13.937, 6.229, 11.155], [10.297, 5.653, 7.373], [8.683, 12.856, 9.24], [10.825, 2.223, 7.882], [4.508, 1.54, 7.269], [8.507, 8.752, 9.217], [3.734, 12.44, 13.327], [8.295, 8.951, 5.056], [6.179, 8.102, 1.405], [0.771, 0.762, 9.191], [11.366, 8.479, 11.974], [9.431, 12.587, 5.056], [0.224, 14.297, 13.123], [9.865, 4.07, 1.421], [7.333, 1.982, 13.811], [1.948, 12.757, 9.952], [13.261, 9.308, 1.303], [13.614, 4.649, 9.199], [5.024, 7.689, 7.878], [2.273, 14.417, 2.011], [8.099, 2.319, 2.148], [7.932, 0.008, 12.428], [3.866, 3.667, 0.99], [7.3, 4.799, 9.915], [1.909, 5.265, 7.809], [0.244, 10.486, 12.411], [6.983, 5.336, 13.517]], "Te": [[6.43, 4.393, 1.703], [5.042, 10.463, 1.246], [12.244, 3.353, 2.138], [0.433, 11.6, 7.201], [3.062, 6.174, 2.256], [4.931, 0.695, 0.362], [2.655, 2.752, 8.873], [4.339, 5.108, 6.373], [9.021, 10.732, 3.21], [8.223, 7.071, 11.492], [0.9, 2.277, 0.016], [6.365, 12.885, 10.983], [4.837, 7.04, 13.856], [3.366, 2.411, 3.425], [9.564, 3.62, 13.326], [1.32, 12.408, 0.239], [2.923, 10.53, 11.503], [10.895, 3.77, 5.709], [5.64, 9.12, 5.09], [7.76, 6.262, 7.486], [10.955, 11.683, 7.05], [10.637, 0.114, 3.935], [14.372, 0.76, 3.3], [6.765, 1.914, 8.696], [8.725, 12.673, 14.151], [1.739, 5.802, 12.363], [9.779, 10.748, 10.729], [5.671, 3.378, 12.23], [13.639, 11.331, 3.023], [1.426, 8.559, 4.597], [2.927, 0.108, 11.732], [8.702, 6.517, 4.072], [11.812, 7.689, 6.691], [13.843, 2.46, 10.837], [9.994, 0.37, 10.774], [8.634, 8.596, 0.505], [13.331, 1.018, 7.184], [12.463, 7.162, 2.544], [6.272, 10.052, 8.901], [3.911, 13.384, 7.887], [6.545, 14.178, 2.385], [13.648, 8.802, 10.408], [3.193, 12.541, 3.985], [7.187, 13.338, 6.193], [13.575, 12.656, 10.931], [1.064, 8.612, 0.192], [2.526, 8.424, 8.46], [11.833, 10.366, 13.906], [12.333, 6.143, 13.27], [10.94, 4.643, 9.726], [7.346, 2.791, 4.831], [0.345, 4.682, 5.562], [4.792, 5.942, 10.021], [12.255, 14.42, 0.05]]}}, "run_times": ["melt and quench on a learned NEP in LAMMPS, and an anneal on PET-MAD-S 1.6, 6 runs (100 atoms): 828 to 1,325 s each on 4 vCPUs (AMD EPYC).", "r²SCAN+rVV10 relaxation in VASP, 5 runs (100 atoms): 402 to 1,744 s each on 16 vCPUs (AMD EPYC).", "r²SCAN response to a field in VASP, with no result, 3 runs: 68 to 81 s each on 16 vCPUs (AMD EPYC).", "r²SCAN+rVV10 elastic constants in VASP, 4 runs (100 atoms): 720 to 1,239 s each on 16 vCPUs (AMD EPYC).", "HSE06 levels in VASP, 4 runs (100 atoms): 169 to 443 s each on 16 vCPUs (AMD EPYC, Intel Xeon).", "r²SCAN optical spectrum in VASP, 4 runs (100 atoms): 321 to 734 s each on 16 vCPUs (AMD EPYC, Intel Xeon).", "r²SCAN response to a field in VASP (100 atoms): 4,900 s on 16 vCPUs (AMD EPYC).", "r²SCAN+rVV10 force constants in VASP (100 atoms): 668 s on 16 vCPUs (AMD EPYC).", "r²SCAN+rVV10 elastic constants in VASP, with no result: 388 s on 16 vCPUs (AMD EPYC)."]}